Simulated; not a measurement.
{"formula": "SrAg2GaGe", "space_group": "I4mm", "property": "orbital make-up of the electronic states", "method": {"name": "r²SCAN, with Löwdin's projections of the states", "program": "our DFT code", "known_error": "In our tests on 61 crystals, our DFT code and VASP agreed within 0.05 eV on a centre and 1 point on a share nine times in ten, but another choice of orbitals often changes a share by 10 to 60% of itself, and typically moves a centre by 0.1 eV, or by 0.3 for an early metal's d and 0.7 for a metal's p."}, "notes": ["Our DFT code projects the states on free atoms' orbitals, made orthogonal by Löwdin's method, and our own script averages over energy, so counts and shares are approximate.", "A shell's centre is the mean energy of the middle 80% of its filled states, over all its element's atoms, and its marks are the means around their 10% and 90% points. Its count includes its share of the bonds, so a formally empty shell has one too.", "Energies are from the Fermi level, and states are counted down to −12 eV, or −17 for Ga 4s, Ga 4p, Ge 4s and Ge 4p. A shell may have gaps between its marks, so its centre is a mean and needn't be a level. Weight in a distant band can pull a mark far out, and the centre too.", "Densities of states are of both spins, and are converged to about 5%, except beside narrow peaks and in dips. Those at the Fermi level are averaged over about 0.1 eV, so beside a steep edge they take in its tail.", "The rest of the states lies in shells that aren't named, such as most elements' outer s, or in no orbital, as between the atoms. Most metals' empty p shells aren't projected on, so their neighbours' counts and shares take in part of that weight.", "The empty d shell of Sr is projected on for the shares, and not for the counts.", "The d shell of Sr is wide enough to take in part of the neighbours' states, so its weight at the Fermi level can be too high."], "structure": {"cell": {"a": 4.522, "c": 10.554}, "sites": [["Sr", "2a", 0, 0, 0], ["Ag", "4b", 0, 0.5, 0.247], ["Ga", "2a", 0, 0, 0.3795], ["Ge", "2a", 0, 0, 0.614]], "relaxed_in": "r²SCAN", "starting_structure": "a calculated one from the Open Quantum Materials Database"}, "values": {"filled_shells": {"Ag 4d": {"electrons_per_atom": 9.8, "centre_eV": -5.03, "lower_mark_eV": -5.8, "upper_mark_eV": -4.1}, "Ga 4s": {"electrons_per_atom": 1.4, "centre_eV": -6.34, "lower_mark_eV": -9.2, "upper_mark_eV": -1.6}, "Ga 4p": {"electrons_per_atom": 2.6, "centre_eV": -2.47, "lower_mark_eV": -6.5, "upper_mark_eV": -0.3}, "Ge 4s": {"electrons_per_atom": 1.5, "centre_eV": -8.5, "lower_mark_eV": -9.7, "upper_mark_eV": -2.8}, "Ge 4p": {"electrons_per_atom": 3.5, "centre_eV": -2.44, "lower_mark_eV": -5.9, "upper_mark_eV": -0.4}}, "states_at_the_fermi_level_per_eV_per_atom": 0.37, "mean_states_per_eV_per_atom_in_ranges_from_the_fermi_level": {"−1.5 to 0 eV": 0.46, "−0.3 to 0 eV": 0.44, "0 to 0.3 eV": 0.32, "0 to 1.5 eV": 0.29}, "shares_at_the_fermi_level_percent": {"Ga 4p": 29, "Ge 4p": 26, "Sr 4d": 22, "Ag 4d": 8, "Ga 4s": 3, "Ge 4s": 2, "the rest": 10}, "states_at_the_fermi_level_per_eV_per_atom_of_its_element": {"Sr 4d": 0.41, "Ag 4d": 0.073, "Ga 4s": 0.05, "Ga 4p": 0.53, "Ge 4s": 0.044, "Ge 4p": 0.48}}, "ground_state": {"method": "r²SCAN", "program": "our DFT code", "energy_above_hull_meV_per_atom": 30, "magnetic_order": "none"}, "notes_on_the_results": {"notes": ["Within 1.5 eV of the Fermi level the density of states, per eV and atom and averaged over about 0.1 eV, is highest (0.53) at −0.35 eV. It stays above half of that from −2.28 to +1.28 eV, which reaches beyond those 1.5 eV. Within 1.5 eV of the Fermi level it is lowest (0.22) at the upper end of that range."]}, "run_times": {"this_property": ["Our DFT code, r²SCAN single point with density of states, 2 runs (5 atoms, 9×9×9 k-mesh, 16×16×16 k-mesh for the density of states): 68 s each on 4 vCPUs (AMD EPYC).", "Of these, the runs added for the analysis of the shells (methods run: r²SCAN) used 4.5 vCPU-minutes.", "Of these, the runs added for the analysis of the Fermi level (methods run: r²SCAN) used 4.5 vCPU-minutes.", "A calculation may also rest on runs that weren't added for it."]}}